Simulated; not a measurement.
{"formula": "Fe2IrSi", "space_group": "Immm", "property": "Mössbauer parameters", "of": {"nucleus": "193Ir"}, "method": {"name": "r²SCAN", "program": "dft", "known_error": "These runs use the DFT code's usual PAW data, as the ground state did."}, "notes": ["The hyperfine field rests on the calculated magnetic order, leaves out its orbital and dipolar parts, which can be as large, and isn't given as a value. It has hardly been tested at this nucleus, and may be several times off.", "Spin–orbit coupling is left out, which can move the gradients at and beside Ir. In our tests it moved some heavy elements' by next to nothing, and Bi's in Bi₂Se₃ by over half.", "The gradients are those of the magnetic state, whose order, uneven filling of the orbitals or slight distortion can give a site a gradient or an asymmetry that the structure's symmetry forbids.", "The remaining notes are on the crystal's structure and ground state.", "r²SCAN puts the magnetic metals Cr, Fe and Co too low in energy beside many of their compounds, so one that has been made can seem unstable, most of all where that element is among its competing phases.", "r²SCAN can give a metal moments that are too large, or that the real one lacks, and can choose the wrong order."], "structure": {"cell": {"a": 2.833, "b": 4.064, "c": 8.579}, "sites": [["Fe", "4i", 0, 0, 0.2595], ["Ir", "2b", 0, 0.5, 0.5], ["Si", "2d", 0.5, 0, 0.5]], "relaxed_in": "r²SCAN", "starting_structure": "a calculated one from the Alexandria database"}, "values": {"sites": {"Ir": {"isomer_shift_mm_per_s": -0.11, "quadrupole_splitting_mm_per_s": -1.86, "Vzz_1e21_V_per_m2": -11.0, "asymmetry": 0.79, "Vzz_axis": "along c", "contact_hyperfine_field_T": null}}}, "ground_state": {"method": "r²SCAN", "program": "dft", "energy_above_hull_meV_per_atom": 94, "magnetic_order": "ferromagnetic"}, "notes_on_the_results": {"notes": ["The parameters are for atoms at rest. Velocities are for the γ ray of 73 keV. The splitting has the sign of eQVzz, for the ground level's tabulated quadrupole moment Q of +751 mb (Stone, IAEA, INDC(NDS)-0833, 2021).", "At Ir the calculation gives a contact hyperfine field of −80.0 T, counted as positive along the crystal's net spin moment.", "By Löwdin's projections in the DFT code, Ir's d orbitals hold 8.16 electrons, and dxy + dx²−y² − (dxz + dyz)/2 − dz² is −0.13, with z along the axis of Vzz. These counts move charge from anions to cations, so they compare only between sites with like neighbours, and to about 0.03 electron. A positive imbalance makes Vzz more positive, but uneven p orbitals, which aren't counted, often outweigh it.", "The isomer shift is against Ir metal, from the density at the nucleus by a straight line that is fitted to the measured shifts of 7 sites. So few sites make the known error itself unsure, and five of them are complex ions, which we calculated in salts of our own choice.", "The remaining notes are on the crystal's structure and ground state.", "The crystal lies 94 meV per atom above another structure of this formula, one from our own calculations in space group P4/nmm."]}, "run_times": {"this_property": ["r²SCAN single point with electric field gradients (4 atoms, 19,773 k-points, spin-polarised): 2.0 min on 16 vCPUs (Intel Xeon).", "r²SCAN single point with electric field gradients on a coarser k-mesh as a check (4 atoms, 8,232 k-points, spin-polarised): 98 s on 16 vCPUs (Intel Xeon).", "r²SCAN single point (4 atoms, 4,320 k-points, spin-polarised): 35 s on 16 vCPUs (Intel Xeon).", "Together these used 68 vCPU-minutes."]}}